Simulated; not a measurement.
{"formula": "SnS2", "space_group": "P-3m1", "property": "the optical frequencies, with the atoms that move in each", "method": {"name": "lattice dynamics at Γ, starting from the crystal as relaxed in r²SCAN0", "program": "our DFT code", "run_in": "r²SCAN0", "as_run": ["Our DFT code calculated the vibrations at Γ by perturbation theory in r²SCAN0, for the relaxed crystal."], "in_general": "The harmonic frequencies at the zone centre of the primitive cell are calculated in the ground state's own method and magnetic order, for a metal or an insulator. They leave out the longitudinal shift, anharmonicity and the rest of the zone, so they can't show that a crystal is stable. Against 15 or more crystals' measurements, r²SCAN's and HSE06's highest frequency was typically 2 or 3% off, more if soft. Our DFT code gives the force constants, or VASP the forces on displaced atoms, from which our own scripts take them. The scripts impose the crystal's symmetry and the acoustic sum rule, and find the modes."}, "notes": ["Our DFT code calculated the vibrations at Γ by perturbation theory in r²SCAN0, for the relaxed crystal."], "values": {"lowest_optical_vibration_at_Γ_in_cm⁻¹": 209, "highest_vibration_at_Γ_without_the_longitudinal_shift_in_cm⁻¹": 359}, "structure": {"cell": {"a": 3.651, "c": 6.299}, "sites": [["Sn", "1a", 0, 0, 0], ["S", "2d", "1/3", "2/3", 0.2286]], "relaxed_in": "r²SCAN0", "starting_structure": "a measured one from the Crystallography Open Database"}, "notes_on_the_results": {"notes": ["Optical vibrations at Γ in cm⁻¹, each with the element that has the largest share of its kinetic energy: 209 (×2, 100% S), 214 (×2, 65% S), 328 (100% S), 359 (65% S). In a polar crystal these are the transverse frequencies.", "Each element's frequency in cm⁻¹, if one of its atoms moved in every primitive cell, all in step, with the other atoms held, as a root mean square over sites and directions: Sn 161 and S 238. That leaves out the forces between an atom and its own copies, the nearest 3.7 Å away, so an atom that moved alone could be far faster. The root mean square of all the frequencies at Γ, with the three acoustic ones as zero, is 215 cm⁻¹."]}, "run_times": {"this_calculation": ["Our DFT code, r²SCAN0 DFPT Γ-point phonons with their ground state (3 atoms, 243 k-points): 8.5 min on 16 vCPUs (Intel Xeon)."]}}